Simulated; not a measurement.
{"formula": "HfAsH", "space_group": "P-6m2", "property": "relaxed structure and formation energy", "method": {"name": "r²SCAN", "program": "dft", "known_error": "On compounds other than oxides and halides in our tests, it missed measured formation enthalpies by 0.06 eV per atom and volumes by 1.6% on average. Its competing phases and elements may have used any of our builds. Put on one zero, their energies agreed within 0.13 meV per atom in nine of ten, but about one magnetic run in fifty ended in another state."}, "notes": ["A learned potential took the relaxation's first steps, and DFT finished it. No distortion of lower symmetry was looked for, except any that an order of spins or orbitals brings, so the crystal may be unstable against one.", "The hull is built from a list of measured and predicted phases of these elements, in the same method. Most of those were relaxed by a learned potential and then loosely by DFT, which in a few left the potential's cell as it was.", "In our tests the cohesive energies of 22 transition metals missed by 0.4 eV per atom on average, and a compound carries its elements' errors in proportion.", "The formation energy leaves out zero-point energy, which matters with so much hydrogen.", "The formation energy is relative to hcp Hf, black As (not its usual form) and H₂ molecules.", "Our list of phases has no other structure of this formula, so none was compared."], "caution": "Some of these results are doubtful; see the notes after them.", "structure": {"cell": {"a": 3.599, "c": 3.605}, "sites": [["Hf", "1a", 0, 0, 0], ["As", "1d", "1/3", "2/3", 0.5], ["H", "1e", "2/3", "1/3", 0]], "relaxed_in": "r²SCAN", "before_relaxation": {"source": "a calculated one from the Open Quantum Materials Database", "space_group": "P-6m2", "cell": {"a": 3.599, "c": 3.612}, "sites": [["Hf", "1a", 0, 0, 0], ["As", "1d", "1/3", "2/3", 0.5], ["H", "1e", "2/3", "1/3", 0]]}}, "values": {"formation_energy_eV_per_atom": -0.976, "energy_above_hull_meV_per_atom": 0, "cohesive_energy_eV_per_atom": 4.83, "band_gap_eV": 0.09, "gap_is_direct": true, "least_direct_gap_eV": 0.09, "density_g_per_cm3": 10.45, "volume_Å3_per_atom": 13.48, "magnetic_order": "none", "formation_energy_with_spin_orbit_eV_per_atom": -0.975, "band_gap_with_spin_orbit_eV": 0.0, "states_at_fermi_level_with_spin_orbit_per_eV_per_atom": 0.001, "dimensions_of_bonding": 3, "is_polar": false, "nearest_neighbours_Å": {"Hf–H": 2.08, "Hf–As": 2.75}, "neighbours": {"Hf": "3 H at 2.08 Å and 6 As at 2.75 Å", "As": "6 Hf at 2.75 Å", "H": "3 Hf at 2.08 Å"}, "shortest_distances_of_other_pairs_Å": {"Hf–Hf": 3.6}, "lowest_mixture_of_other_formulas": [{"formula": "HfAs", "space_group": "P6_3/mmc", "share_of_atoms": 0.667, "formation_energy_eV_per_atom": -1.151, "structure_is_from": "the Materials Project"}, {"formula": "H2", "share_of_atoms": 0.333}], "energy_above_that_mixture_meV_per_atom": -209}, "notes_on_the_results": {"notes": ["The values with spin–orbit coupling rest on a further run, with no atom moved. All the others leave it out. The states at the Fermi level that it has with the coupling are averaged over about 0.1 eV, and the mesh of k-points doesn't resolve so few.", "With a gap as narrow as this crystal's, r²SCAN can put the wrong valley lowest, as it does in Ge.", "Through its 6 As and 3 H, Hf shares faces with 8 Hf, and corners with 12 Hf.", "The relaxed crystal is itself among the listed phases, one from OQMD.", "No lower state came from starting with parallel spins.", "The band gap is direct, at A.", "With spin–orbit coupling it has no gap, as the valence and conduction bands touch.", "In r²SCAN, a gap as narrow as this crystal's is often half the real one, or less."]}, "run_times": {"relaxation_and_ground_state": ["The learned potential PET-MAD, first guess at the structure, which DFT may not use (3 atoms): 11 s on 4 vCPUs (AMD EPYC).", "r²SCAN single point, 5 runs (3 atoms): from 7 s (9×9×9 k-mesh) to 12 s (10×10×10 k-mesh, spin-polarised, light settings) on 4 vCPUs (Intel Xeon), summing to 47 s.", "r²SCAN relaxation, 2 runs (3 atoms): 9 s (8×8×8 k-mesh, 6 steps) and 10 s (1,210 k-points, 4 steps) on 4 vCPUs (Intel Xeon).", "r²SCAN relaxation (3 atoms, 6,498 k-points, 5 steps): 11 s on 16 vCPUs (Intel Xeon).", "r²SCAN single point with band energies, 2 runs (3 atoms, 11×11×11 k-mesh): 9 s (bands at 4 k-points) and 13 s (bands at 370 k-points) on 4 vCPUs (Intel Xeon).", "r²SCAN+SOC single point with band energies (3 atoms, 9×9×9 k-mesh, bands at 10 k-points): 12 s on 4 vCPUs (Intel Xeon).", "r²SCAN+SOC single point with density of states (3 atoms, 16×16×16 k-mesh): 29 s on 16 vCPUs (Intel Xeon).", "Together these used 18 vCPU-minutes."]}}